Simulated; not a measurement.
{"film": "organosilicate glass (SiCOH) with two methyl groups to three Si", "gas": "Ne", "method": "Plane-wave PAW DFT in VASP 6.6.1, at Γ, in fixed periodic cells with one neutral molecule or atom of the gas. The learned potential PET-MAD-S 1.6, with D3, proposed the sites and paths, and chose the optimiser's steps. Any structure here was then relaxed on r²SCAN+rVV10's own forces, with a cutoff of 400 eV and VASP's standard PAW datasets for most non-metals. Those settings also gave the vibrations, and leave multiple bonds such as N₂'s about 1% too long. Energies are single points at those structures, with more accurate datasets and a cutoff of 600 eV, in r²SCAN+rVV10, rev-vdW-DF2, PBE0-D3(BJ) and r²SCAN. The last lacks long-range dispersion, and any of them may prefer another site or path than the first's. Spin is assumed to be absent. Energies have no zero-point or thermal term, unless they say so.", "cells": "The film is modelled by 5 periodic cells, with no surface, which were chosen from 12 for a low energy and a wide gap. Each was built from chosen groups, with no dangling bond, by Wooten, Winer and Weaire's bond switching on our own rough springs, at a chosen 1.45 g/cm³, so its chemistry is assumed, and a deposited film has more defects. The learned potential PET-MAD-S 1.6 then relaxed each, with or without a brief anneal, and kept whichever of 50 or more local disturbances lowered it, and r²SCAN+rVV10 relaxed it to zero stress. This case tried 5 of them, with their atoms relaxed again in VASP.", "check_against_measurements": "This case has no verdict of its own. r²SCAN+rVV10's medians, with zero-point energy, were compared with measurements by marks that were set beforehand. Plain, melt-quenched amorphous SiO₂ passes, against silica glass. For He, Ne, H₂, O₂, Ar and N₂ the barriers to diffusion are off by 0.11 eV (14%) on average, and the permeabilities, at 200 to 1,000 °C, by a factor of 5. With Kr too, the permeabilities' activation energies are off by 0.16 eV (19%). Ar's barriers are too high, and O₂'s and N₂'s too low. SiO₂ of ordinary density that was built by bond switching is too open: its permeabilities are about 30 times too high, and their activation energies just miss their mark of 25%. A looser set of four barriers to diffusion, whose real films may differ from these cells, is off by 44%, and misses its mark of 35%. He's in amorphous ZrSiO₄ is within 1%, and water's is too low by under 10% in SiO₂ and by about a quarter in porous SiCOH, but H₂'s in hydrogenated carbon is six times too high. Against membranes that probably have pores or defects, with no mark, the activation energies of He and H₂ in SiC:H are six to eight times too high, and in the most methylated SiCOH, He's is about 20% too high and CO₂'s a third of the measured one. So a deposited film may pass a gas far more easily than these cells do.", "known_errors": "These are of the barrier to permeation in r²SCAN+rVV10, with percentages of the values' mean size. A case's cells scatter by 0.42 eV (37%) on average, as a standard deviation, so a median of five is itself rough. In cells of 22 films, nearly all of light elements, eight k-points or single points in a second code (our DFT code) each moved it by under 0.01 eV (under 1%) on average. Relaxing at the final settings moved it by 0.02 eV (1%), mostly through one cell that fell by a fifth. In the learned potential, eight copies of the cell with one molecule lowered it by 0.04 eV (3%) on average, and by up to 0.12 eV, in the 20 that converged. A harder search from another seed gave the same value, to 0.03 eV, in 24 of 28 cells, a lower one in two, a higher one in one, and no path in one. ", "film_alone": {"atoms_in_a_cell": {"Si": 27, "C": 18, "O": 45, "H": 54}, "density_g_per_cm3": 1.61, "median_gap_at_Γ_eV": {"r²SCAN+rVV10": 6.12, "rev-vdW-DF2": 5.34, "PBE0-D3(BJ)": 7.88, "r²SCAN": 6.26}}, "definitions": "A cell's path is the lowest that was found on which the gas can go on without end, in any one direction, through the periodic film. A window is a narrow place between two voids, and a top is a maximum of the energy along a path. The barrier to permeation is the highest top's energy minus the free gas's, and is negative where the whole path lies below that. The barrier to diffusion is that top's energy minus the cell's lowest site's, for a gas that has come to equilibrium among the sites. The gas has to stay whole, with no new covalent bond, though it may bind to a metal's ion, and H₂O, NH₃, HF and H₂ to any cation. Nothing here includes pinholes, cracks, grain boundaries, pores wider than a cell or transport after a reaction, any of which can carry far more in a real film. The potential searched the windows, dropping any hop in which the gas reacts, and it alone shows that a path joins up. DFT converged those of its tops that could be the highest, and their rivals, and then relaxed to both sides of the highest. A ring is a loop of the film's bonds at that top. The gas is followed in straight lines from the top to the minima on both sides, and may cross the smallest ring well before or after the top, which counts only if that ring is still whole. A larger ring is also named if one was found around the gas at the top. A top's lowest vibration is taken for the one along the path, and is left out. The gas's vibrations are harmonic, with the film held. One whose force constant is negative or under 0.05 eV/Å² is listed as soft, and is raised to that wherever it's used. The film's strain energy is that of its atoms as they stand, with the gas taken away, minus the relaxed film's. Two of the film's atoms count as bonded up to 0.33 Å beyond their covalent radii's sum, but not a metal to a metal, Si or Ge, nor two cations that only share an edge. A bond is listed as broken or made only if their distance also changes by more than 0.5 Å.", "cells_with_a_value": 5, "doubts": ["Some of these results are doubtful; see the notes after them."], "median_barrier_to_permeation_eV": {"r²SCAN+rVV10": 0.02, "rev-vdW-DF2": 0.11, "PBE0-D3(BJ)": 0.07, "r²SCAN": 0.1}, "methods_with_dispersion_agree_on_that": {"on_the_sign": true, "spread_eV": 0.09}, "median_barrier_to_diffusion_eV": {"r²SCAN+rVV10": 0.16, "rev-vdW-DF2": 0.22, "PBE0-D3(BJ)": 0.16, "r²SCAN": 0.16}, "r²SCAN+rVV10's_medians_with_the_gas's_zero-point_energy_eV": {"permeation": 0.03, "diffusion": 0.17}, "rough_permeability": {"about": "By transition-state theory at each cell's highest top alone: (kT/h) × (q_top/q_gas) × exp(−E/kT) × L²/(3V) ÷ RT. E is the barrier to permeation with no zero-point energy, L the path's repeat and V the cell's volume. q_top is the partition function of the gas's vibrations there, less the lowest, and q_gas the free ideal gas's in a unit volume, both from the bottoms of their wells. Every method takes r²SCAN+rVV10's vibrations. For a dilute gas, the flux through a film is this times the difference in pressure, divided by the thickness. It leaves out other paths and tops, tunnelling, the film's own motion and any change in the film on heating. It's therefore uncertain by a power of ten at best, and by many where the barrier is high, the film is cold or the cells differ.", "median_log10_of_mol_per_m_s_Pa": {"25 °C": {"r²SCAN+rVV10": -13.6, "rev-vdW-DF2": -15.2, "PBE0-D3(BJ)": -14.5, "r²SCAN": -14.9}, "200 °C": {"r²SCAN+rVV10": -13.4, "rev-vdW-DF2": -14.4, "PBE0-D3(BJ)": -13.9, "r²SCAN": -14.2}, "400 °C": {"r²SCAN+rVV10": -13.2, "rev-vdW-DF2": -13.9, "PBE0-D3(BJ)": -13.6, "r²SCAN": -13.8}}, "r²SCAN+rVV10's_in_each_cell": {"25 °C": [-17.2, -13.0, -13.6, -12.5, -15.0], "200 °C": [-15.8, -12.9, -13.4, -12.7, -14.3], "400 °C": [-15.1, -12.9, -13.2, -12.7, -13.9]}}, "by_cell": {"cell 1": {"search": "The potential tried 74 windows and relaxed 30 hops among 34 sites, in 12,879 force calls. The path repeats after 12.1 Å. DFT was run at 1 of its 4 tops, and at 5 of rival paths.", "highest_top": {"energy_above_the_free_gas_eV": {"r²SCAN+rVV10": 0.2, "rev-vdW-DF2": 0.3, "PBE0-D3(BJ)": 0.27, "r²SCAN": 0.28}, "r²SCAN+rVV10": {"it_is": "a converged saddle", "zero-point_energy_above_the_free_gas's_eV": 0.02, "gas's_wavenumbers_per_cm": [110, 210], "nearest_contacts_Å": "Ne···H 2.09, Ne···H 2.21, Ne···H 2.31, Ne···H 2.41, Ne···H 2.48, Ne···H 2.59", "gas's_Bader_charge": -0.03, "from_its_centre_to_the_untouched_film's_nearest_atom_Å": 1.88, "film's_largest_move_Å": "H 0.36", "film's_strain_energy_eV": 0.09, "film's_bonds_changed": "none", "film's_atoms_within_4_Å_of_that_centre": "H -2.01 -0.29 0.50; H 1.99 -0.85 -0.43; H -0.79 1.87 -1.10; H 1.31 -1.81 0.90; H -0.88 2.23 0.64; H -0.75 -2.28 -0.98; C 2.23 -1.54 0.38; H 2.19 1.67 0.17; C -0.79 2.67 -0.36; C -3.01 0.12 0.50; H -3.06 0.95 -0.21; H 0.17 3.19 -0.42; H 2.88 -1.01 1.08; C -1.70 -2.81 -0.95; H -2.50 -2.10 -1.19; O -1.90 -2.46 1.86; H 3.45 0.87 -0.78; C 3.19 1.80 -0.26; H -3.69 -0.67 0.16; H -0.20 -0.78 3.73; H -0.60 0.54 -3.77; H 1.54 2.25 2.82; H -0.19 2.44 3.15"}}, "barrier_to_diffusion_eV": {"r²SCAN+rVV10": 0.34, "rev-vdW-DF2": 0.39, "PBE0-D3(BJ)": 0.34, "r²SCAN": 0.34}, "the_step_across_that_top_in_r²SCAN+rVV10": {"gas's_move_Å": 5.8, "film's_largest_move_Å": 0.3, "smallest_ring_found_that_the_gas_passes_through": "our search found none, but can miss a large one", "top_above_the_minima_on_its_two_sides,_at_the_relaxations'_settings_eV": [0.27, 0.31]}}, "cell 2": {"search": "The potential tried 74 windows and relaxed 43 hops among 34 sites, in 8,390 force calls. The path repeats after 17.4 Å. DFT was run at 13 of its 15 tops, and at 3 of rival paths.", "highest_top": {"energy_above_the_free_gas_eV": {"r²SCAN+rVV10": -0.01, "rev-vdW-DF2": 0.03, "PBE0-D3(BJ)": 0.04, "r²SCAN": 0.06}, "r²SCAN+rVV10": {"it_is": "a converged saddle", "zero-point_energy_above_the_free_gas's_eV": 0.01, "gas's_wavenumbers_per_cm": [70, 130], "nearest_contacts_Å": "Ne···H 2.45, Ne···H 2.46, Ne···H 2.60, Ne···H 2.63, Ne···O 2.85, Ne···C 3.01", "gas's_Bader_charge": -0.02, "from_its_centre_to_the_untouched_film's_nearest_atom_Å": 1.91, "film's_largest_move_Å": "H 0.71", "film's_strain_energy_eV": 0.04, "film's_bonds_changed": "none", "film's_atoms_within_4_Å_of_that_centre": "H 0.10 -2.18 -1.12; H -1.00 1.55 1.63; H 0.31 0.71 2.48; H 1.65 -1.40 -1.48; O -1.02 2.03 -1.72; C -0.51 1.42 2.60; C 1.01 -2.26 -1.72; O 0.64 3.33 -0.20; H -0.96 -1.25 3.13; H 2.07 -1.46 2.61; H -1.24 1.00 3.30; O -3.27 0.65 -1.60; Si -2.29 1.49 -2.56; Si -0.20 3.44 -1.58; H 1.54 -3.17 -1.44; H -3.47 -1.74 0.32"}}, "barrier_to_diffusion_eV": {"r²SCAN+rVV10": 0.13, "rev-vdW-DF2": 0.14, "PBE0-D3(BJ)": 0.13, "r²SCAN": 0.12}, "the_step_across_that_top_in_r²SCAN+rVV10": {"gas's_move_Å": 4.3, "film's_largest_move_Å": 0.2, "smallest_ring_found_that_the_gas_passes_through": "our search found none, but can miss a large one", "top_above_the_minima_on_its_two_sides,_at_the_relaxations'_settings_eV": [0.08, 0.11]}}, "cell 3": {"search": "The potential tried 74 windows and relaxed 40 hops among 42 sites, in 15,256 force calls. The path repeats after 12.3 Å. DFT was run at 4 of its 6 tops, and at 2 of rival paths.", "highest_top": {"energy_above_the_free_gas_eV": {"r²SCAN+rVV10": 0.02, "rev-vdW-DF2": 0.11, "PBE0-D3(BJ)": 0.07, "r²SCAN": 0.1}, "r²SCAN+rVV10": {"it_is": "the highest of a few structures that were relaxed across the path, as no saddle converged near the proposed one", "zero-point_energy_above_the_free_gas's_eV": 0.01, "gas's_wavenumbers_per_cm": [50, 130], "nearest_contacts_Å": "Ne···H 2.28, Ne···H 2.33, Ne···H 2.70, Ne···H 2.83, Ne···H 2.86, Ne···H 2.89", "gas's_Bader_charge": -0.02, "from_its_centre_to_the_untouched_film's_nearest_atom_Å": 1.65, "film's_largest_move_Å": "H 0.97", "film's_strain_energy_eV": 0.08, "film's_bonds_changed": "none", "film's_atoms_within_4_Å_of_that_centre": "H -1.75 0.76 1.24; H 1.57 -0.70 -1.57; H 2.05 -1.49 0.93; H 2.17 1.80 0.25; H 0.67 0.25 -2.77; H -1.16 2.55 -0.70; O 1.04 0.34 2.79; H -2.86 -0.57 0.83; C 1.39 -0.57 -2.64; C -2.72 0.31 1.47; Si 1.47 1.91 2.58; C 2.67 2.04 1.20; H 2.04 -2.95 -0.09; C 2.59 -2.42 0.70; O 0.14 2.81 2.29; H -2.68 -0.02 2.51; O -3.05 0.57 -2.17; C -1.79 3.01 -1.47; H 2.33 -0.29 -3.11; H 3.51 1.35 1.31"}}, "barrier_to_diffusion_eV": {"r²SCAN+rVV10": 0.16, "rev-vdW-DF2": 0.22, "PBE0-D3(BJ)": 0.16, "r²SCAN": 0.16}, "the_step_across_that_top_in_r²SCAN+rVV10": {"gas's_move_Å": 2.7, "film's_largest_move_Å": 0.7, "smallest_ring_found_that_the_gas_passes_through": "our search found none, but can miss a large one", "top_above_the_minima_on_its_two_sides,_at_the_relaxations'_settings_eV": [0.11, 0.0]}}, "cell 4": {"search": "The potential tried 72 windows and relaxed 27 hops among 27 sites, in 7,971 force calls. The path repeats after 12.3 Å. DFT was run at 7 of its 7 tops, and at 0 of rival paths.", "highest_top": {"energy_above_the_free_gas_eV": {"r²SCAN+rVV10": -0.04, "rev-vdW-DF2": 0.07, "PBE0-D3(BJ)": 0.03, "r²SCAN": 0.04}, "r²SCAN+rVV10": {"zero-point_energy_above_the_free_gas's_eV": 0.01, "gas's_wavenumbers_per_cm": [30, 150], "nearest_contacts_Å": "Ne···H 2.48, Ne···H 2.49, Ne···H 2.61, Ne···O 2.77, Ne···C 2.94, Ne···O 2.96", "gas's_Bader_charge": -0.02, "from_its_centre_to_the_untouched_film's_nearest_atom_Å": 2.07, "film's_largest_move_Å": "H 0.58", "film's_strain_energy_eV": 0.04, "film's_bonds_changed": "none", "film's_atoms_within_4_Å_of_that_centre": "H 1.56 -0.77 -1.77; H 1.63 0.99 -1.60; H -2.52 0.23 -0.60; O -1.95 -0.87 1.76; C 1.89 0.15 -2.25; O -0.21 0.77 2.85; Si -1.77 0.56 2.47; O -2.19 1.73 1.45; H 2.25 2.13 0.95; H 0.50 -2.98 1.53; H 2.03 -1.26 2.41; O -1.99 -2.80 0.00; Si -1.89 -2.47 1.58; C -3.53 -0.09 -0.88; H 0.28 -2.84 -2.28; H 2.98 0.12 -2.35; C -0.32 -3.16 2.24; H 2.86 0.29 2.63; C 2.31 -0.49 3.14; H -1.40 2.58 -2.67; O -0.44 0.78 -3.86; H -3.90 -0.74 -0.08"}}, "barrier_to_diffusion_eV": {"r²SCAN+rVV10": 0.08, "rev-vdW-DF2": 0.11, "PBE0-D3(BJ)": 0.07, "r²SCAN": 0.07}, "the_step_across_that_top_in_r²SCAN+rVV10": {"gas's_move_Å": 3.6, "film's_largest_move_Å": 0.4, "smallest_ring_found_that_the_gas_passes_through": "our search found none, but can miss a large one", "top_above_the_minima_on_its_two_sides,_at_the_relaxations'_settings_eV": [0.02, 0.06]}}, "cell 5": {"search": "The potential tried 74 windows and relaxed 40 hops among 48 sites, in 14,777 force calls. The path repeats after 16.9 Å. DFT was run at 3 of its 7 tops, and at 2 of rival paths.", "highest_top": {"energy_above_the_free_gas_eV": {"r²SCAN+rVV10": 0.1, "rev-vdW-DF2": 0.27, "PBE0-D3(BJ)": 0.21, "r²SCAN": 0.21}, "r²SCAN+rVV10": {"it_is": "a converged saddle", "zero-point_energy_above_the_free_gas's_eV": 0.02, "gas's_wavenumbers_per_cm": [80, 160], "nearest_contacts_Å": "Ne···H 2.31, Ne···H 2.40, Ne···O 2.64, Ne···H 2.73, Ne···H 2.84, Ne···H 2.90", "gas's_Bader_charge": -0.02, "from_its_centre_to_the_untouched_film's_nearest_atom_Å": 1.42, "film's_largest_move_Å": "H 1.44", "film's_strain_energy_eV": 0.15, "film's_bonds_changed": "none", "film's_atoms_within_4_Å_of_that_centre": "H -0.47 0.51 -2.20; H -0.70 2.28 -0.20; O 0.63 -1.65 1.97; H 1.19 -0.03 -2.46; H -1.76 1.90 1.16; H -0.71 0.79 2.70; C 0.38 0.56 -2.89; C -1.62 2.57 0.30; Si -0.89 -1.67 2.56; O -1.90 -2.30 1.42; O 2.17 -2.53 -0.02; C -1.41 0.03 3.06; H 3.30 -0.31 0.98; Si 1.68 -2.79 1.49; H -2.40 0.25 2.66; O 1.69 2.82 -1.83; H 3.40 1.45 0.89; H 0.07 0.08 -3.82; O -3.60 0.97 -1.02; H -1.48 3.59 0.68; H 1.39 2.59 2.66"}}, "barrier_to_diffusion_eV": {"r²SCAN+rVV10": 0.26, "rev-vdW-DF2": 0.39, "PBE0-D3(BJ)": 0.31, "r²SCAN": 0.28}, "the_step_across_that_top_in_r²SCAN+rVV10": {"gas's_move_Å": 5.4, "film's_largest_move_Å": 1.2, "smallest_ring_found_that_the_gas_passes_through": "Si₁₂O₁₂", "larger_ring_found_around_the_gas_at_the_top": "Si₁₃O₁₃", "top_above_the_minima_on_its_two_sides,_at_the_relaxations'_settings_eV": [0.25, 0.1]}}}, "notes_on_the_results": {"doubts": ["The search in cell 2 stopped at its limit, so a lower path is more likely to have been missed there."]}, "run_times": ["r²SCAN+rVV10 relaxation and vibrations of the free gas, in VASP (1 atoms): 50 s on 16 vCPUs (AMD EPYC).", "single points in r²SCAN+rVV10, then rev-vdW-DF2, then r²SCAN, then PBE0-D3(BJ), in VASP, 16 runs (1 to 145 atoms): 209 to 2,418 s each on 16 vCPUs (AMD EPYC, Intel Xeon).", "r²SCAN+rVV10 relaxation of the film alone, in VASP, 8 runs (144 atoms): 234 to 1,052 s each on 16 vCPUs (AMD EPYC, Intel Xeon).", "the search for sites and paths with the learned potential PET-MAD-S 1.6, 5 runs (145 atoms): 1,339 to 3,239 s each on 16 vCPUs (AMD EPYC, Intel Xeon).", "r²SCAN+rVV10 relaxation of the gas at a site, in VASP, 20 runs (145 atoms): 170 to 512 s each on 16 vCPUs (AMD EPYC, Intel Xeon).", "r²SCAN+rVV10 search for the saddle at a top, in VASP, 40 runs (145 atoms): 392 to 1,546 s each on 16 vCPUs (AMD EPYC, Intel Xeon).", "r²SCAN+rVV10 relaxations from both sides of the highest top, in VASP, 5 runs (145 atoms): 974 to 1,876 s each on 16 vCPUs (AMD EPYC, Intel Xeon).", "single points in r²SCAN+rVV10, in VASP, 10 runs (144 atoms): 256 to 539 s each on 16 vCPUs (AMD EPYC, Intel Xeon).", "r²SCAN+rVV10 vibrations of the gas in the held film, in VASP, 10 runs (145 atoms): 416 to 637 s each on 16 vCPUs (AMD EPYC, Intel Xeon)."]}